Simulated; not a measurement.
{"formula": "TiSn2O4", "space_group": "P4_2/mbc", "property": "point defect", "of": {"defect": "O vacancy", "site": ["O", "8g", 0.3366, 0.8366, 0.25]}, "method": {"name": "r²SCAN supercell at one k-point, searched from several starting structures in PBEsol, corrected for its size, and set against HSE06's band edges", "program": "VASP 6.6.1, with our DFT code for the band edges and the permittivity, and pydefect 0.10.1 for the correction", "known_error": "Seven anion vacancies' levels were 0.6 eV from measured ones on average; formation energies were 0.5 eV off for Schottky and Frenkel pairs, nearly all in halides, and a like calculation of neutral oxygen vacancies was 0.8 eV off."}, "notes": ["The remaining notes are on the crystal's structure and ground state.", "The gap in r²SCAN is typically 20 to 30% too narrow, by our tests."], "caution": "Some of these results are doubtful; see the notes after them.", "values": {"host_band_gap_eV": 1.96, "stable_charges": [2, 1, 0], "further_charges_may_be_stable": true, "transition_levels": [{"charges": "+2/+1", "above_valence_band_eV": 0.73, "below_conduction_band_eV": 1.22}, {"charges": "+1/0", "above_valence_band_eV": null, "below_conduction_band_eV": null}], "formation_energy_with_fermi_level_at_valence_band_top_eV": {"+2": -0.42, "+1": 0.31, "0": null}, "formation_energy_with_fermi_level_in_mid_gap_eV": 1.29, "growth_for_these_energies": {"favours_the_defect": "most", "chemical_potentials_from_elements_at_0_K_eV": {"O": -2.8}, "in_equilibrium_with": ["the phases into which the crystal would decompose, in its place", "elemental Sn", "solid TiO₂ from the Materials Project"]}, "unpaired_electrons": {"+2": 0, "+1": 1}, "capture_of_a_carrier": {"charge_before": 2, "captures": "electron", "zero_phonon_line_eV": 1.22, "relaxation_energy_eV": 0.43, "mean_phonon_energy_meV": 48, "huang_rhys_factor": 8.9, "classical_barrier_to_nonradiative_capture_eV": 0.37, "emission_peak_if_radiative_eV": 0.79, "emission_width_at_300_K_eV": 0.39}}, "structure": {"cell": {"a": 8.535, "c": 5.922}, "sites": [["Ti", "4d", 0, 0.5, 0.25], ["Sn", "8h", 0.148, 0.1633, 0], ["O", "8g", 0.3366, 0.8366, 0.25], ["O", "8h", 0.0979, 0.6191, 0]], "relaxed_in": "r²SCAN", "starting_structure": "a calculated one from the Materials Project"}, "ground_state": {"method": "r²SCAN", "program": "our DFT code", "energy_above_hull_meV_per_atom": 23, "magnetic_order": "none"}, "notes_on_the_results": {"notes": ["Charges from +2 to 0 were calculated, in a supercell of 56 atoms whose images lie 10.4 Å apart. There, at one mean-value k-point, away from Γ, VASP relaxed seven defect structures with PBEsol, and then, with r²SCAN, the best at each charge that the defect held. A relaxation stops, often at its first step in the second functional, once it is predicted to gain under 4 meV more in the first or 8 meV in the second, and that gain is counted. One that runs out of steps may have up to 50 meV left. The size correction (after Kumagai and Oba) uses a static permittivity of 22 to over 200 by axis. Of two sites it is on the one that is lowest at a charge of +2, by 0.07 eV in PBEsol. Its other charges were started only there, and on another site its levels may differ.", "Aligned by the mean electrostatic potential, HSE06's valence-band top lies 0.26 eV below r²SCAN's, and its conduction-band bottom 0.51 eV above r²SCAN's, whose gap is 1.19 eV with the supercell's settings. These values leave out spin–orbit coupling, which hardly changes the ground state's gap. Unless it is said below, a deep level stays put while those edges move, so its depth changes by that edge's shift.", "The level (+1/0) isn't given: a further electron may well be held like the one before it, but this method can't show how deeply. It isn't known whether the defect can turn negative.", "At a charge of +2, its nearest Ti (at first 1.97 Å away) moves about 0.4 Å outwards, and its 2 nearest Sn (at first 2.10 Å away) move about 0.15 Å inwards. At a charge of +1, with one unpaired electron and 54% of the atoms' spin on two Sn, its nearest Ti (at first 1.97 Å away) moves about 0.35 Å outwards, and its 2 nearest Sn (at first 2.10 Å away) move about 0.25 Å inwards.", "These energies put the crystal 23 meV per atom above its competing phases of other formulas, which is within the functional's error, so it is taken as level with them, which narrows the chemical potentials' range or fixes them.", "At a charge of +2 the defect can capture an electron from the conduction-band bottom, which frees 1.22 eV. The atoms then move, by 2.2 amu^½ Å in mass-weighted distance, and give 0.43 eV to phonons, so the emission peaks at 0.79 eV. Of that relaxation, 0.26 eV is the correction for the cell's size, mostly for the ions' polarisation beyond it. The motion and its forces are only those within the cell. By the forces that set off that motion, the phonons' mean energy is 48 meV, and so the Huang–Rhys factor is 8.9. That makes the band 0.34 eV wide at half its height in the cold, and 0.39 eV at 300 K. The two states' parabolas cross 0.37 eV up, which is the classical barrier to capture without light. Any error in HSE06's gap passes into these energies. Stiff modes rule the phonons' mean energy, so the Huang–Rhys factor is a lower bound. The electron is taken from its band's edge, though by this method it first traps itself in this crystal, by 0.31 eV, which would lower the zero-phonon line by as much. In our tests in GaN, this method's emission peaks were 0.15 to 0.9 eV too low.", "These further numbers aren't settled. By r²SCAN's own states, at +2, +1 and 0, (+1/0) lies 0.29 eV inside the conduction band. A carrier in a wide orbital is counted from its band edge there, and moves with it from r²SCAN to HSE06. The energy of so spread an electron depends on the cell. At its one k-point, the perfect crystal's lowest empty level lies 0.25 eV above the conduction-band bottom.", "These numbers aren't settled, and are only for information. With the Fermi level at the valence-band top, the formation energy came out at 2.26 eV or less at a charge of 0. A bound isn't a run's energy, but that of the next charge with a weakly bound carrier added.", "O₂ is taken as no richer than at 1000 K and 1 bar, and all else is at 0 K. With the Fermi level less than 0.21 eV above the valence-band top its energy is below zero, so it would form until it had pushed the Fermi level back."]}, "run_times": {"this_property": ["Our DFT code, r²SCAN single point (28 atoms, 24 k-points): 16 s on 4 vCPUs (Intel Xeon 6975P-C).", "Our DFT code, HSE06 single point with band energies (28 atoms, 54 k-points, bands at 1 k-point): 4.2 min on 16 vCPUs (AMD EPYC).", "Our DFT code, r²SCAN single point with band energies (28 atoms, 54 k-points, bands at 4 k-points): 20 s on 4 vCPUs (AMD EPYC).", "Our DFT code, r²SCAN DFPT Γ-point phonons, permittivity and Born charges with their ground state (28 atoms, 54 k-points, further k-points of its own for the field's response): 3.7 min on 16 vCPUs (AMD EPYC).", "Our DFT code, r²SCAN DFPT Γ-point phonons with their ground state (28 atoms, 192 k-points): 12 min on 16 vCPUs (Intel Xeon).", "pydefect, finite-size charge corrections, 8 runs: 1 to 4 s each on 4 vCPUs (AMD EPYC), summing to 20 s.", "Its runs, timed or not, include those on the perfect crystal, and any on an element, but not those behind its hull of competing phases."]}}